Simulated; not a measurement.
{"formula": "IrGe2", "space_group": "C2/m", "property": "electric field gradients and quadrupole couplings", "method": {"name": "r²SCAN", "program": "dft", "known_error": "These runs use's own PAW data, which differ from the ground state's."}, "notes": ["The gradients are for atoms at rest. Vzz is the tensor's principal value of largest size. A coupling is the size of eQVzz/h, for the isotope's tabulated quadrupole moment Q (Stone, IAEA, INDC(NDS)-0833, 2021). A site's number counts its element's sites in the structure's order.", "Spin–orbit coupling is left out, which can move the gradients at and beside Ir. In our tests it moved some heavy elements' by next to nothing, and Bi's in Bi₂Se₃ by over half."], "caution": "Some of these results are doubtful; see the notes after them.", "values": {"sites": {"Ir": {"Vzz_1e21_V_per_m2": 13.2, "asymmetry": 0.35, "Vzz_axis": "along b", "isotope": "191Ir", "quadrupole_coupling_size_MHz": 260, "highest_NQR_line_MHz": 133}, "Ge1": {"Vzz_1e21_V_per_m2": -6.14, "asymmetry": 0.07, "isotope": "73Ge", "quadrupole_coupling_size_MHz": 29.1, "highest_NQR_line_MHz": 4.84}, "Ge2": {"Vzz_1e21_V_per_m2": 8.55, "asymmetry": 0.83, "isotope": "73Ge", "quadrupole_coupling_size_MHz": 40.5, "highest_NQR_line_MHz": 6.36}}}, "structure": {"cell": {"a": 8.584, "b": 3.571, "c": 7.456, "beta": 120.45}, "sites": [["Ir", "4i", 0.1552, 0, 0.2022], ["Ge", "4i", 0.1569, 0, 0.5479], ["Ge", "4i", 0.4062, 0, 0.1104]], "relaxed_in": "r²SCAN", "starting_structure": "a calculated one from the Alexandria database"}, "ground_state": {"method": "r²SCAN", "program": "dft", "energy_above_hull_meV_per_atom": 39, "magnetic_order": "none"}, "notes_on_the_results": {"notes": ["By Löwdin's projections in the DFT code, Ir's d orbitals hold 8.04 electrons, and dxy + dx²−y² − (dxz + dyz)/2 − dz² is −0.06, with z along the axis of Vzz. These counts move charge from anions to cations, so they compare only between sites with like neighbours, and to about 0.03 electron. A positive imbalance makes Vzz more positive, but uneven p orbitals, which aren't counted, often outweigh it.", "The gradient at Ir is less sure than the known error says.", "At Ge1 and Ge2, a coarser mesh of k-points may change the gradient by up to a quarter, or by 0.04 × 10²¹ V/m² where it is small.", "Where the asymmetry is near 1, Vzz's sign and axis say little."]}, "run_times": {"this_property": ["r²SCAN single point with electric field gradients (6 atoms, 4,224 k-points): 60 s on 16 vCPUs (Intel Xeon).", "r²SCAN single point with electric field gradients on a coarser k-mesh as a check (6 atoms, 1,920 k-points): 88 s on 4 vCPUs (Intel Xeon).", "r²SCAN single point (6 atoms, 882 k-points): 25 s on 4 vCPUs (AMD EPYC).", "Together these used 24 vCPU-minutes."]}}